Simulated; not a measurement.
{"formula": "Ba2AgHfSe5", "space_group": "Cmc2_1", "property": "orbital make-up of the electronic states", "method": {"name": "r²SCAN+rVV10, with Löwdin's projections of the states", "program": "our DFT code", "known_error": "In our tests on 61 crystals, our DFT code and VASP agreed within 0.05 eV on a centre and 1 point on a share nine times in ten, but another choice of orbitals often changes a share by 10 to 60% of itself, and typically moves a centre by 0.1 eV, or by 0.3 for an early metal's d and 0.7 for a metal's p."}, "notes": ["Our DFT code projects the states on free atoms' orbitals, made orthogonal by Löwdin's method, and our own script averages over energy, so counts and shares are approximate.", "A shell's centre is the mean energy of the middle 80% of its filled states, over all its element's atoms, and its marks are the means around their 10% and 90% points. Its count includes its share of the bonds, so a formally empty shell has one too.", "Energies are from the Fermi level, and states are counted down to −12 eV, or −17 for Ba 5p, Hf 5d and Se 4p. A shell may have gaps between its marks, so its centre is a mean and needn't be a level. Weight in a distant band can pull a mark far out, and the centre too.", "Densities of states are of both spins, and are converged to about 5%, except beside narrow peaks and in dips. Those at the Fermi level are averaged over about 0.1 eV, so beside a steep edge they take in its tail.", "The rest of the states lies in shells that aren't named, such as most elements' outer s, or in no orbital, as between the atoms. Most metals' empty p shells aren't projected on, so their neighbours' counts and shares take in part of that weight.", "The empty d shell of Ba is projected on for the shares, and not for the counts.", "The d shell of Ba is wide enough to take in part of the neighbours' states, so its weight at the Fermi level can be too high.", "These states are calculated without spin–orbit coupling, which would split Ba 5p, Hf 5d and Se 4p."], "values": {"filled_shells": {"Ag 4d": {"electrons_per_atom": 9.7, "centre_eV": -3.89, "lower_mark_eV": -4.8, "upper_mark_eV": -1.9}, "Ba 5p": {"electrons_per_atom": 6.0, "centre_eV": -12.5, "lower_mark_eV": -13.4, "upper_mark_eV": -11.4}, "Hf 5d": {"electrons_per_atom": 2.6, "centre_eV": null, "lower_mark_eV": null, "upper_mark_eV": -1.5}, "Se 4p": {"electrons_per_atom": 4.9, "centre_eV": -2.15, "lower_mark_eV": -4.2, "upper_mark_eV": -0.7}}, "states_at_the_fermi_level_per_eV_per_atom": 0.36, "mean_states_per_eV_per_atom_in_ranges_from_the_fermi_level": {"−1.5 to 0 eV": 0.8, "−0.3 to 0 eV": 0.41, "0 to 0.3 eV": 0.27, "0 to 1.5 eV": 0.1}, "shares_at_the_fermi_level_percent": {"Se 4p": 77, "Ag 4d": 13, "Ba 5d": 3, "Hf 5d": 3, "the rest": 4}, "states_at_the_fermi_level_per_eV_per_atom_of_its_element": {"Ag 4d": 0.42, "Ba 5d": 0.055, "Hf 5d": 0.085, "Se 4p": 0.51}}, "structure": {"cell": {"a": 4.085, "b": 18.728, "c": 13.081}, "sites": [["Ag", "4a", 0, 0.0419, 0], ["Ba", "4a", 0, 0.3717, 0.1243], ["Ba", "4a", 0, 0.3826, 0.7453], ["Hf", "4a", 0, 0.2929, 0.4264], ["Se", "4a", 0, 0.0047, 0.6791], ["Se", "4a", 0, 0.1539, 0.4325], ["Se", "4a", 0, 0.1977, 0.0654], ["Se", "4a", 0, 0.2091, 0.7897], ["Se", "4a", 0, 0.4384, 0.3901]], "relaxed_in": "r²SCAN+rVV10", "starting_structure": "a calculated one from the Alexandria database"}, "ground_state": {"method": "r²SCAN+rVV10", "program": "our DFT code", "energy_above_hull_meV_per_atom": 84, "magnetic_order": "none"}, "notes_on_the_results": {"notes": ["Part of Hf 5d lies far down, among the s bands, which pull its lower mark down to −10.5 eV, and can pull its centre too, which comes out at −3.39 eV, so neither is given as a value.", "Within 1.5 eV of the Fermi level the density of states, per eV and atom and averaged over about 0.1 eV, is highest (1.30) at −1.25 eV. It stays above half of that from −2.33 to −0.68 eV, which reaches beyond those 1.5 eV. Unaveraged, it is under 0.002, as in a gap or a very light band, from about +0.63 to +0.93 eV."]}, "run_times": {"this_property": ["Our DFT code, r²SCAN+rVV10 single point with density of states, 2 runs (18 atoms, 243 k-points, 1,445-point k-mesh for the density of states): 4.8 to 5.1 min each on 16 vCPUs (AMD EPYC).", "Of these, the runs added for the analysis of the shells (methods run: r²SCAN+rVV10) used 82 vCPU-minutes.", "Of these, the runs added for the analysis of the Fermi level (methods run: r²SCAN+rVV10) used 77 vCPU-minutes.", "A calculation may also rest on runs that weren't added for it."]}}